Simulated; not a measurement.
{"formula": "Ba3CaGe2O8", "space_group": "P-3m1", "property": "infrared spectrum", "method": {"name": "r²SCAN, from the harmonic vibrations at Γ and the Born charges", "program": "dft", "known_error": "In our tests of r²SCAN on 200 measured infrared and Raman lines of 41 crystals, half of the frequencies were within 1.6% and nine in ten within 7%, soft ones worst, but no intensity was compared with a measurement."}, "notes": ["By symmetry, the optical modes are 5A1g + 6Eg, seen in Raman spectra alone; 6A2u + 7Eu, seen in infrared spectra alone; and A1u + A2g, seen in neither.", "Only a few kinds of bond are examined in naming a mode's motion, so it may also stretch others.", "The lines are at their harmonic, transverse frequencies, and a negative one is imaginary. Stability away from Γ wasn't calculated. Intensities are areas, averaged over directions and for a mole of the formula as it's written. A relative one has the largest as 100, and is null where symmetry forbids the line. Brackets give the direction of the field that is absorbed. Only the main shares of the kinetic energy are given.", "The remaining notes are on the crystal's structure and ground state.", "The gap in r²SCAN is typically 20 to 30% too narrow, by our tests."], "caution": "Some of these results are doubtful; see the notes after them.", "structure": {"cell": {"a": 5.895, "c": 7.492}, "sites": [["Ba", "1a", 0, 0, 0], ["Ba", "2d", "1/3", "2/3", 0.3403], ["Ca", "1b", 0, 0, 0.5], ["Ge", "2d", "1/3", "2/3", 0.7861], ["O", "2d", "1/3", "2/3", 0.0158], ["O", "6i", 0.1744, 0.8256, 0.692]], "relaxed_in": "r²SCAN", "starting_structure": "a calculated one from the Alexandria database"}, "values": {"infrared_active_lines": 13, "strongest_line_cm-1": null, "as_calculated_for_the_unstable_structure": {"strongest_line_cm-1": 704, "its_intensity_km_per_mol": 2326, "total_intensity_km_per_mol": 8653, "highest_polar_longitudinal_frequency_cm-1": 876, "lines": [{"frequency_cm-1": -55, "symmetry": "Eu (⊥ c)", "relative_intensity": 12, "raman_active": false, "kinetic_energy": "O 52%, Ba 45%"}, {"frequency_cm-1": 79, "symmetry": "Eg", "relative_intensity": null, "raman_active": true, "kinetic_energy": "Ba 44%, O 43%"}, {"frequency_cm-1": 82, "symmetry": "A2g", "relative_intensity": null, "raman_active": false, "kinetic_energy": "O 100%", "motion": "turns GeO₄ groups"}, {"frequency_cm-1": 97, "symmetry": "Eu (⊥ c)", "relative_intensity": 12, "raman_active": false, "kinetic_energy": "Ba 70%, O 26%"}, {"frequency_cm-1": 100, "symmetry": "Eg", "relative_intensity": null, "raman_active": true, "kinetic_energy": "Ba 54%, O 43%"}, {"frequency_cm-1": 101, "symmetry": "A2u (∥ c)", "relative_intensity": 4, "raman_active": false, "kinetic_energy": "Ba 90%"}, {"frequency_cm-1": 102, "symmetry": "A1g", "relative_intensity": null, "raman_active": true, "kinetic_energy": "Ba 87%"}, {"frequency_cm-1": 110, "symmetry": "Eu (⊥ c)", "relative_intensity": 24, "raman_active": false, "kinetic_energy": "O 56%, Ba 26%, Ge 16%"}, {"frequency_cm-1": 116, "symmetry": "A1u", "relative_intensity": null, "raman_active": false, "kinetic_energy": "O 100%", "motion": "turns GeO₄ groups"}, {"frequency_cm-1": 149, "symmetry": "Eg", "relative_intensity": null, "raman_active": true, "kinetic_energy": "O 64%, Ge 35%", "motion": "shifts GeO₄ groups"}, {"frequency_cm-1": 156, "symmetry": "A2u (∥ c)", "relative_intensity": 22, "raman_active": false, "kinetic_energy": "Ba 47%, O 29%"}, {"frequency_cm-1": 208, "symmetry": "A1g", "relative_intensity": null, "raman_active": true, "kinetic_energy": "Ge 51%, O 40%", "motion": "shifts GeO₄ groups"}, {"frequency_cm-1": 244, "symmetry": "Eu (⊥ c)", "relative_intensity": 35, "raman_active": false, "kinetic_energy": "Ca 55%, O 43%"}, {"frequency_cm-1": 289, "symmetry": "A2u (∥ c)", "relative_intensity": 21, "raman_active": false, "kinetic_energy": "Ca 82%"}, {"frequency_cm-1": 291, "symmetry": "Eu (⊥ c)", "relative_intensity": 17, "raman_active": false, "kinetic_energy": "O 77%, Ca 21%", "motion": "bends GeO₄ groups"}, {"frequency_cm-1": 293, "symmetry": "Eg", "relative_intensity": null, "raman_active": true, "kinetic_energy": "O 96%", "motion": "bends GeO₄ groups"}, {"frequency_cm-1": 339, "symmetry": "Eu (⊥ c)", "relative_intensity": 27, "raman_active": false, "kinetic_energy": "O 43%, Ge 42%, Ca 15%", "motion": "bends GeO₄ groups"}, {"frequency_cm-1": 345, "symmetry": "A2u (∥ c)", "relative_intensity": 27, "raman_active": false, "kinetic_energy": "O 59%, Ge 39%", "motion": "bends GeO₄ groups"}, {"frequency_cm-1": 352, "symmetry": "Eg", "relative_intensity": null, "raman_active": true, "kinetic_energy": "O 69%, Ge 30%", "motion": "bends GeO₄ groups"}, {"frequency_cm-1": 412, "symmetry": "A1g", "relative_intensity": null, "raman_active": true, "kinetic_energy": "O 76%, Ge 20%", "motion": "bends GeO₄ groups"}, {"frequency_cm-1": 704, "symmetry": "Eu (⊥ c)", "relative_intensity": 100, "raman_active": false, "kinetic_energy": "O 85%", "motion": "stretches Ge–O antisymmetrically"}, {"frequency_cm-1": 704, "symmetry": "Eg", "relative_intensity": null, "raman_active": true, "kinetic_energy": "O 85%", "motion": "stretches Ge–O antisymmetrically"}, {"frequency_cm-1": 766, "symmetry": "A2u (∥ c)", "relative_intensity": 38, "raman_active": false, "kinetic_energy": "O 90%", "motion": "stretches Ge–O"}, {"frequency_cm-1": 795, "symmetry": "A1g", "relative_intensity": null, "raman_active": true, "kinetic_energy": "O 83%, Ge 17%", "motion": "stretches Ge–O antisymmetrically"}, {"frequency_cm-1": 802, "symmetry": "A1g", "relative_intensity": null, "raman_active": true, "kinetic_energy": "O 99%", "motion": "stretches Ge–O symmetrically"}, {"frequency_cm-1": 823, "symmetry": "A2u (∥ c)", "relative_intensity": 34, "raman_active": false, "kinetic_energy": "O 91%", "motion": "stretches Ge–O"}]}}, "ground_state": {"method": "r²SCAN", "program": "dft", "energy_above_hull_meV_per_atom": 0, "magnetic_order": "none"}, "notes_on_the_results": {"notes": ["No line or strength counts as a value, since the structure is unstable.", "The Born charges, as means over directions and each element's atoms, are 2.71 for Ba, 2.65 for Ca, 3.06 for Ge and −2.11 for O. A line's dipole needn't follow from the mean Born charges, since their principal values run from −3.13 to −1.49 for O.", "An imaginary frequency means that in r²SCAN the crystal would distort along that vibration. Moving the atoms along the vibration at 55i cm⁻¹ would lower the space group to Cm or C2, or further, depending on how its components are combined."]}, "run_times": {"this_property": ["r²SCAN DFPT Γ-point phonons, permittivity and Born charges with their ground state (14 atoms, 48 k-points, further k-points of its own for the field's response): 26 s on 16 vCPUs (AMD EPYC)."]}}